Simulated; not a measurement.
{"title": "The residual resistivity of NiSi2 (fluorite) with Si on sites of Ni, 12.1 for each 100 of all its sites, which is 36% of its Ni sites", "composition, at.%": {"Ni": 21.3, "Si": 78.7}, "the perfect crystal": "NiSi2 (fluorite), Fm-3m (225)", "series": ["The residual resistivity of NiSi2 (fluorite) with Si on sites of Ni", "The residual resistivity of NiSi2 (fluorite) with defects, about 12 for each 100 of all the crystal's sites", "The residual resistivity of silicides with Si on sites of the other element, about 12 for each 100 of all the crystal's sites"], "method": "The Kubo–Greenwood formula, summed by our own script on the levels and velocities of plane-wave PAW DFT in VASP 6.6.1, in r²SCAN, PBEsol and LDA, all on structures that PBEsol relaxed at 400 eV on 2×2×2 k-points. Each method has one self-consistent run on each cell, on 8 other inequivalent k-points, at 400 eV, with a Gaussian smearing of 0.1 eV and the PBE PAW datasets Si and Ni. These cells have no spin, since PBEsol, begun with parallel moments, had kept none over 0.15 μB by the end of its relaxation, though its iterations can lose weak ones. A periodic cell conducts perfectly by itself, so each one's conductivity, as a mean over directions, was summed with an added scattering rate η of 0.1 to 0.5 eV (a Lorentzian's half width), and fitted to 1/(ρ + aη) + cη. The result is the cells' mean ρ, and the extrapolation is our own. The atoms are at rest, so it leaves out phonons, as well as grain boundaries, surfaces, spin–orbit coupling and localisation beyond the cell.", "structures found by": "Three supercells of different shapes each had 69 Ni and 138 Si sites. In each, 25 random Ni atoms were replaced by Si. Each cell was shaken and relaxed on the learned potential PET-MAD, and PBEsol then relaxed its atoms and its cell. The disorder is frozen in, and wasn't annealed. We didn't calculate whether the crystal would hold so much, or would hold it in this form, so a real film may instead have other defects, clusters or a second phase.", "our tests": "We compared about 680 of our results with about 3 defects for each 100 sites, in PBEsol, with the dilute limit by another method and program, which they needn't match exactly. In hosts with ample carriers, about 530 defects with no spin gave a median of 0.99 times that limit, with four fifths between 0.78 and 1.22 times, and all between 0.3 and 2.5. Another 70 weak scatterers, whose limit is under 5 µΩ·cm, gave 0.8 to 2.3 times, and 34 that were run with spin 0.2 to 1.9. In semimetals and other hosts with few carriers, 46 gave 0.1 to 3.3 times. That leaves out the cases that we call unresolved and ten whose guests lay in another place, and no larger amount was compared. The functionals share these errors, so their spread is no bound on them.", "lab check": "This method narrowly passed its lab check on crystals. r²SCAN (or PBEsol, for three with moments) was off by a factor of 1.32 on average, where our limit for passing is 1.35, against the measured residual resistivities of 21 crystals with 2 to 26% of vacancies or solutes. It gave 0.6 to 1.3 times the measured value, but 3.5 times for one nitride whose perfect crystal is unstable. It put in the right order all ten pairs that differ only in amount, and whose measured values differ by over 20%. None had interstitials or exchanged atoms, and none was of NiAl, TiN, Ru, Mo, Rh or Ir.", "doubts": ["Some of these results are doubtful; see the notes after them."], "results": {"r²SCAN": {"the residual resistivity, in µΩ·cm": 125, "the same from each cell alone, µΩ·cm": [109, 130, 136], "the same from η of 0.2 to 0.6 eV, µΩ·cm": 128, "the same for the perfect crystal, which should give zero, µΩ·cm": 1.5, "states at the Fermi level, per eV and atom": 0.28, "the perfect crystal's states there": 0.26}, "PBEsol": {"the residual resistivity, in µΩ·cm": 109, "the same from each cell alone, µΩ·cm": [94.3, 115, 119], "the same from η of 0.2 to 0.6 eV, µΩ·cm": 111, "the same for the perfect crystal, which should give zero, µΩ·cm": 0.9, "states at the Fermi level, per eV and atom": 0.31, "the perfect crystal's states there": 0.31}, "LDA": {"the residual resistivity, in µΩ·cm": 108, "the same from each cell alone, µΩ·cm": [93.2, 113, 117], "the same from η of 0.2 to 0.6 eV, µΩ·cm": 110, "the same for the perfect crystal, which should give zero, µΩ·cm": 0.8, "states at the Fermi level, per eV and atom": 0.31, "the perfect crystal's states there": 0.31}}, "the methods' range, as % of their mean": 15, "the resistivity over the number of defects for each 100 of all the sites, µΩ·cm": {"r²SCAN": 10, "PBEsol": 9.0, "LDA": 8.9}, "each element's rough share of the states at the Fermi level within the atoms' spheres, in r²SCAN, %": {"Ni": 48, "Si": 52}, "the relaxed cells, in PBEsol": {"density, g/cm³": 3.96, "the perfect crystal's density, g/cm³": 4.87, "swelling over the perfect crystal with as many sites, % by volume (unsure by 0.5 points or more)": 11.2, "the largest principal strain of any cell against the perfect crystal, at equal volumes, % (unsure by up to 2 points)": 10.8, "rms move of the atoms from their sites, Å": 0.49, "shortest and typical distance from an atom of the first element to the nearest of the second, Å": {"Ni–Ni": [3.55, 3.73], "Ni–Si": [2.2, 2.3], "Si–Si": [2.3, 2.4]}}, "the first cell": {"vectors, Å": [[5.013, -8.525, 8.482], [-11.622, -9.116, -2.373], [7.863, -7.611, -10.614]], "atoms, Å": [["Si", 0.41, -15.13, -9.09], ["Si", 3.71, -12.21, -5.99], ["Si", 3.46, -12.42, -9.16], ["Si", 6.54, -9.35, -6.16], ["Si", 6.37, -9.36, -9.14], ["Si", -2.56, -15.44, -8.82], ["Si", 0.41, -17.88, -6.38], ["Si", 3.19, -15.23, -3.4], ["Si", 3.31, -15.26, -6.41], ["Si", 6.19, -12.46, -3.16], ["Si", 4.93, -13.61, -7.54], ["Si", 6.64, -11.9, -6.36], ["Si", -2.26, -18.24, -6.15], ["Si", -2.38, -18.01, -8.94], ["Si", 0.3, -15.21, -6.32], ["Si", 3.1, -17.94, -3.56], ["Si", 5.78, -15.42, -0.59], ["Si", 5.87, -15.35, -3.35], ["Si", -2.23, -20.99, -3.25], ["Si", 7.66, -13.53, -4.74], ["Si", 9.45, -11.74, -3.93], ["Si", 0.46, -17.96, -3.63], ["Si", 5.73, -18.17, -0.73], ["Si", 3.47, -6.83, -6.21], ["Si", 8.48, -15.37, -0.6], ["Si", -0.69, -21.01, -0.78], ["Si", 10.07, -13.85, -2.02], ["Si", 0.33, -20.63, -3.85], ["Si", 3.11, -18.01, -0.8], ["Si", 1.57, -22.12, -2.53], ["Si", -2.06, -12.49, -9.43], ["Si", 0.78, -9.62, -6.27], ["Si", -2.33, -15.45, -6.39], ["Si", 0.78, -12.28, -3.56], ["Si", 0.48, -12.57, -6.56], ["Si", 3.73, -9.66, -3.48], ["Si", 2.13, -11.05, -7.67], ["Si", 3.66, -9.69, -6.13], ["Si", -5.23, -15.96, -5.96], ["Si", 5.0, -8.13, -7.51], ["Si", -4.81, -14.74, -9.28], ["Si", -2.03, -12.39, -6.33], ["Si", 0.53, -15.4, -3.7], ["Si", 3.47, -12.42, -0.75], ["Si", 2.02, -13.77, -5.01], ["Si", 3.73, -12.32, -3.5], ["Si", 6.18, -9.87, -0.74], ["Si", 6.52, -9.34, -3.67], ["Si", -2.44, -15.46, -3.49], ["Si", 0.39, -18.13, -0.94], ["Si", 2.92, -15.74, 2.16], ["Si", 3.26, -15.42, -0.81], ["Si", 5.9, -12.73, 2.08], ["Si", 6.15, -12.72, -0.67], ["Si", -2.22, -18.44, -0.88], ["Si", 7.87, -10.74, -2.28], ["Si", -2.26, -18.09, -3.64], ["Si", 0.28, -15.63, -0.63], ["Si", 0.86, -7.11, -6.38], ["Si", -7.65, -12.76, -6.42], ["Si", 8.66, -12.66, 1.21], ["Si", 0.07, -18.47, 2.03], ["Si", 5.09, -5.51, -5.08], ["Si", -5.08, -12.45, -6.92], ["Si", -2.15, -10.03, -3.72], ["Si", -3.35, -11.07, -8.03], ["Si", -1.91, -9.8, -6.48], ["Si", 1.01, -7.03, -3.34], ["Si", -3.77, -13.86, -5.42], ["Si", -1.99, -12.67, -3.83], ["Si", 1.06, -9.66, -0.72], ["Si", 0.92, -9.78, -3.69], ["Si", 3.86, -6.89, -0.67], ["Si", 3.74, -7.07, -3.56], ["Si", -4.97, -12.75, -3.74], ["Si", -4.08, -17.38, -1.95], ["Si", -2.25, -15.68, -1.0], ["Si", 0.44, -12.9, 2.06], ["Si", -0.61, -13.93, -2.22], ["Si", 0.96, -12.46, -1.04], ["Si", 3.47, -10.03, 2.04], ["Si", 3.68, -9.68, -0.81], ["Si", -5.16, -15.55, -0.81], ["Si", -4.97, -15.74, -3.59], ["Si", -2.25, -12.82, -0.88], ["Si", 0.29, -15.83, 1.93], ["Si", 3.02, -13.02, 4.83], ["Si", 1.85, -14.13, 0.6], ["Si", 3.42, -12.65, 1.83], ["Si", 6.34, -9.79, 4.7], ["Si", 6.05, -9.67, 1.89], ["Si", -2.53, -15.74, 1.91], ["Si", -0.5, -5.85, -4.88], ["Si", 6.44, -12.21, 4.37], ["Si", -7.66, -10.11, -3.76], ["Si", -3.63, -19.98, 0.24], ["Si", -2.54, -18.46, 1.89], ["Si", -4.8, -7.33, -3.77], ["Si", -4.88, -10.12, -3.81], ["Si", -1.95, -7.17, -0.95], ["Si", -2.12, -7.46, -3.79], ["Si", 1.12, -4.25, -0.98], ["Si", -4.84, -12.92, -1.11], ["Si", -2.08, -9.99, 1.78], ["Si", -2.16, -10.16, -1.1], ["Si", 0.83, -7.17, 1.84], ["Si", -0.56, -8.62, -2.21], ["Si", 1.36, -7.0, -0.87], ["Si", -7.42, -12.76, -1.2], ["Si", 2.58, -5.24, -2.57], ["Si", -7.53, -12.83, -3.82], ["Si", -4.78, -10.04, -1.12], ["Si", -2.15, -13.05, 1.72], ["Si", 0.66, -10.35, 4.77], ["Si", -0.6, -11.35, 0.42], ["Si", 1.0, -9.94, 1.82], ["Si", 3.4, -7.44, 4.83], ["Si", 4.17, -7.25, 1.82], ["Si", -4.73, -12.73, 1.51], ["Si", -2.32, -15.94, 4.43], ["Si", -4.56, -4.65, -1.05], ["Si", 0.5, -13.13, 4.58], ["Si", 3.4, -10.26, 7.55], ["Si", 3.37, -10.25, 4.54], ["Si", -5.44, -16.33, 4.83], ["Si", -5.21, -16.21, 1.62], ["Si", -2.2, -12.97, 4.53], ["Si", -0.34, -3.08, -2.44], ["Si", -10.35, -10.31, -3.74], ["Si", -7.53, -7.49, -1.0], ["Si", -7.59, -10.17, -1.14], ["Si", 3.1, -15.06, -8.99], ["Si", -4.75, -7.42, -1.15], ["Si", 6.41, -11.96, -8.92], ["Si", -1.85, -4.67, -1.09], ["Si", -10.3, -10.51, -0.88], ["Si", -4.73, -10.11, 1.57], ["Si", 5.98, -15.02, -5.82], ["Si", -1.72, -7.34, 1.48], ["Si", 9.26, -11.65, -6.4], ["Si", 1.25, -4.1, 1.37], ["Si", 0.37, -17.81, -9.0], ["Si", -6.07, -14.34, 2.75], ["Si", -4.72, -12.95, 4.22], ["Si", 5.74, -18.01, -3.38], ["Si", -2.05, -10.41, 4.52], ["Si", 8.42, -15.2, -3.16], ["Si", -0.55, -8.77, 3.32], ["Si", 1.41, -6.44, 4.04], ["Si", 0.3, -20.66, -6.25], ["Si", 3.0, -5.29, 2.46], ["Si", -7.42, -12.85, 1.47], ["Si", 3.1, -17.81, -6.33], ["Si", -3.76, -14.67, 5.81], ["Si", 5.71, -20.79, -3.44], ["Si", 3.52, -9.47, -8.98], ["Si", 8.44, -18.18, -3.21], ["Si", 6.31, -6.68, -8.99], ["Si", 2.03, -8.91, 6.16], ["Si", 0.22, -23.1, -6.11], ["Si", 3.03, -20.5, -3.65], ["Si", -2.41, -15.51, -11.84], ["Si", 0.4, -12.4, -9.12], ["Ni", -1.09, -16.55, -10.3], ["Ni", 1.83, -13.67, -10.38], ["Ni", 4.83, -10.86, -10.3], ["Ni", -0.88, -19.31, -7.71], ["Ni", 1.72, -16.46, -7.67], ["Ni", 7.89, -10.43, -7.77], ["Ni", 1.79, -19.22, -5.08], ["Ni", 4.48, -16.59, -4.84], ["Ni", 4.33, -19.42, -2.15], ["Ni", 7.13, -16.74, -1.96], ["Ni", -3.74, -17.03, -7.34], ["Ni", -1.06, -13.92, -7.78], ["Ni", -0.99, -16.62, -4.94], ["Ni", 5.21, -10.87, -4.82], ["Ni", -0.82, -19.37, -2.4], ["Ni", 1.76, -16.65, -2.14], ["Ni", 4.61, -13.95, -2.04], ["Ni", 4.43, -16.85, 0.73], ["Ni", 7.11, -14.22, 0.84], ["Ni", -0.55, -11.07, -5.04], ["Ni", 2.26, -8.33, -4.86], ["Ni", 2.29, -10.98, -2.23], ["Ni", 5.05, -8.29, -2.12], ["Ni", -1.13, -17.1, 0.59], ["Ni", 4.87, -11.2, 0.62], ["Ni", -6.3, -11.38, -5.2], ["Ni", -3.51, -8.74, -5.13], ["Ni", -6.2, -14.21, -2.48], ["Ni", -3.49, -11.53, -2.45], ["Ni", -3.54, -14.31, 0.3], ["Ni", 2.43, -8.42, 0.71], ["Ni", -3.91, -17.25, 3.29], ["Ni", -0.95, -14.41, 3.21], ["Ni", 1.96, -11.6, 3.29], ["Ni", 4.73, -8.73, 3.52], ["Ni", -8.99, -11.63, -2.45], ["Ni", -6.21, -8.76, -2.46], ["Ni", -3.33, -6.03, -2.45], ["Ni", -6.1, -11.4, 0.18], ["Ni", -3.34, -8.69, 0.27], ["Ni", -0.26, -5.78, 0.28], ["Ni", -3.39, -11.5, 2.93], ["Ni", -0.74, -11.76, 5.95], ["Ni", 7.69, -7.86, -10.43]]}, "notes_on_the_results": {"doubts": ["In the relaxation up to 32% of a cell's atoms on sites moved by over 0.6 Å, so the lattice has partly rebuilt itself, and the name says only how it began.", "A cell changed its shape by 11%, which a film's surroundings might not allow."]}, "run_times": ["relaxations with the learned potential PET-MAD, and not DFT, 4 runs (207 atoms): 50 to 1,613 s each on 4 vCPUs (AMD EPYC, Intel Xeon).", "PBEsol test for moments, in VASP, 4 runs (207 atoms): 1,079 to 1,670 s each on 32 vCPUs (AMD EPYC, Intel Xeon).", "PBEsol relaxation, in VASP, 9 runs (207 atoms): 783 to 5,380 s each on 32 vCPUs (AMD EPYC, Intel Xeon).", "r²SCAN single point with optical matrix elements, in VASP, 6 runs (207 atoms): 1,593 to 3,221 s each on 32 vCPUs (AMD EPYC).", "PBEsol single point with optical matrix elements, in VASP, 6 runs (207 atoms): 1,306 to 2,328 s each on 32 vCPUs (AMD EPYC, Intel Xeon).", "LDA single point with optical matrix elements, in VASP, 6 runs (207 atoms): 1,118 to 2,445 s each on 32 vCPUs (AMD EPYC, Intel Xeon)."]}